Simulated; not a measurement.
{"material": "A free film of rutile (P4₂/mnm) GeO2 with (110) faces, 4 layers of cations thick, at +2% biaxial strain, bare", "series": ["A free film of rutile (P4₂/mnm) GeO2 with (110) faces, 4 layers of cations thick, bare. What changes is the strain.", "A free film of a compound in the phase rutile (P4₂/mnm) with (110) faces, 4 layers of cations thick, at +2% biaxial strain, bare. What changes is the compound."], "method": "Plane-wave PAW DFT in VASP 6.6.1, with static nuclei and a 600 eV cutoff, on a neutral periodic film of Ge8O16 with 14 Å of vacuum and a dipole correction. It was cut from the crystal's r²SCAN+rVV10 structure (indexed on a cell of 4.404, 4.404 and 2.875 Å at 90.0°, 90.0° and 90.0°), with a face of 2.932 × 6.353 Å at 90.0°. Energies are on a 3×3 k-mesh that is shifted off Γ. Levels are on a 6×4 one with Γ, which can miss a band's edge, and so are HSE06's energies, as differences from r²SCAN+rVV10's. One-shot HSE06 is HSE06's energy and levels on r²SCAN+rVV10's orbitals, without self-consistency. There is no vibrational energy, substrate or electrode. The learned potential PET-MAD, with an electrostatic term of ours, relaxed 144 arrangements of a face on 1 cut between the layers of cations, with the inside held, and then 10 whole films. With its steps, r²SCAN+rVV10 relaxed 1 structure. No larger cell was searched, and no other phase unless the film fell into it. Every atom was free, with no symmetry. The other functionals' values are single points on that structure and on its crystal's. By our own marks, a film keeps its phase if at most a twentieth of its middle layers' bonds break, as few are new, and as vectors they lie within 0.35 Å of the crystal's on average. A bond that moves by over 1.2 Å counts as broken.", "known_errors": ["r²SCAN+rVV10's bare surface energies, as means over Wulff shapes, against 17 measured on oxides, nearly all by calorimetry on powders: 28% off on average (our mark is 25%), and 7 are too large in size; the changes between them are 79% off (mark 50%), and 37 of 49 go the right way. This missed our marks. The measurements disagree too: monoclinic ZrO2 has 3.45 J/m² by its heat of solution (Radha et al., 2009), and 1.93 by that of adsorbing water (Drazin and Castro, 2015).", "r²SCAN+rVV10's shifts of the outer atoms, against 18 from diffraction on TiO2, Al2O3, MgO and ZnO: 64% off on average (our mark is 40%), and 12 are too large in size; 16 of 18 have the right sign. This missed our marks.", "The crystals' ionisation energies in HSE06, one-shot or self-consistent, against 9 from photoemission on oxides and GaN: 7% off on average (our mark is 10%), and 3 are too large in size; the changes between them are 71% off (mark 50%), and 24 of 27 go the right way. This missed our marks.", "A search with twice the effort, from another seed, found a lower form, by over 0.02 J/m², in 0 of 40 bare films that keep their phase. The largest gain was 0.00 J/m², or 0% of their mean surface energy.", "The records give the forms so found, but a film with no such start may have missed as much.", "In PBEsol, Quantum ESPRESSO's energies for each area differ from VASP's by 1.1% on average, in 82 of our bare films.", "On average over the 15 of our bare GeO2 films that had both, one-shot HSE06 differs from self-consistent HSE06 by 0.5% in the energy for each area, +0.01 eV (+0.1%) in the ionisation energy and -0.02 eV (-0.6%) in the gap."], "thickness_at_the_crystal's_density_nm": 1.24, "r²SCAN+rVV10_phase": "Of the 30 bonds that its middle has as cut, it has broken 0, and it has made 0 new. As vectors they lie 0.08 Å from the crystal's. The coordination there is 5.9. So it keeps its phase.", "energies": {"about": "The film's energy over that of its crystal under the same strain, for the area of its two faces, so it's their mean.", "surface_energy_J_per_m2": {"r²SCAN+rVV10": 1.424, "r²SCAN": 1.171, "PBEsol": 1.017, "LDA": 1.28, "one-shot HSE06": 1.048, "spread_as_percent_of_the_main_value": 29}, "the_compound's_usual_phase": "rutile (P4₂/mnm)", "the_film's_energy_over_that_phase's_crystal_meV_per_cation": {"r²SCAN+rVV10": 460.4, "r²SCAN": 377.8, "PBEsol": 321.2, "LDA": 434.3, "one-shot HSE06": 359.7}, "its_own_crystal's_part_of_that_meV_per_cation": {"r²SCAN+rVV10": 46.5, "r²SCAN": 37.5, "PBEsol": 25.5, "LDA": 62.2, "one-shot HSE06": 55.0}}, "r²SCAN+rVV10_stress": {"about": "The film's stress beyond its crystal's, as the mean of its two faces. It's positive where a face would shrink, and x is along the cell's first axis.", "surface_stress_N_per_m": {"xx": 4.61, "yy": -2.1, "xy": 0.0}, "the_crystal's_own_GPa": {"xx": 12.85, "yy": 12.76, "xy": 0.0}}, "levels_eV": {"the_top's_vacuum_over_the_bottom's": {"r²SCAN+rVV10": 0.0, "r²SCAN": 0.0, "PBEsol": 0.0, "LDA": 0.0}, "about_the_edges": "Against the vacuum beside each face. The film's own edges are its last filled and first empty levels, wherever in the film they lie. The crystal's edges are those of the bulk, placed by the mean potential at the middle layers' cations, so they leave out surface states and confinement.", "the_film's_own_edges": {"r²SCAN+rVV10": {"top": {"ionisation_energy": 8.17, "electron_affinity": 6.36}, "bottom": {"ionisation_energy": 8.17, "electron_affinity": 6.36}, "gap": 1.82}, "one-shot HSE06": {"top": {"ionisation_energy": 9.06, "electron_affinity": 6.09}, "bottom": {"ionisation_energy": 9.06, "electron_affinity": 6.09}, "gap": 2.97}}, "the_crystal's_edges": {"r²SCAN+rVV10": {"top": {"ionisation_energy": 8.34, "electron_affinity": 6.4}, "bottom": {"ionisation_energy": 8.34, "electron_affinity": 6.4}, "gap": 1.94}, "one-shot HSE06": {"top": {"ionisation_energy": 9.24, "electron_affinity": 6.11}, "bottom": {"ionisation_energy": 9.24, "electron_affinity": 6.11}, "gap": 3.13}}}, "r²SCAN+rVV10_structure": {"about": "Coordinations are Hoppe's effective ones, with their weighted bond lengths. An anion's charge is Bader's, with its hydrogens'. A face's anions are those down to 1.2 Å under its outer layer of cations.", "space_group_within_0.05_A": "Pmma", "its_cut_leaves_two_like_faces": true, "the_crystal": {"coordination": 6.0, "bond_A": 1.908, "bader_charge_e": 2.57, "anions": ["4 O on 3 cations at 1.91 Å, -1.28 e"]}, "layers_of_cations_from_the_top": {"coordination": [5.2, 5.9, 5.9, 5.2], "bond_A": [1.893, 1.908, 1.908, 1.893], "bader_charge_e": [2.48, 2.56, 2.56, 2.48]}, "spacings_between_them_A": [3.126, 3.101, 3.126], "their_changes_from_the_crystal's_percent": [1.0, 0.2, 1.0], "each_face's_anions_and_any_foreign_ones_inside": {"top": ["1 O on 2 cations at 1.81 Å, -1.20 e", "3 O on 3 cations at 1.94 Å, -1.25 e"], "bottom": ["1 O on 2 cations at 1.81 Å, -1.20 e", "3 O on 3 cations at 1.94 Å, -1.25 e"]}, "cell_A": [[2.932, 0.0, 0.0], [0.0, 6.353, 0.0], [0.0, 0.0, 25.8]], "fractional_positions": {"O": "0.9948 0.0006 0.7292; 0.4949 0.6850 0.6852; 0.4949 0.3162 0.6852; 0.9950 0.0007 0.6354; 0.9950 0.5009 0.6044; 0.4950 0.8053 0.5603; 0.4950 0.1965 0.5603; 0.9950 0.5010 0.5114; 0.9950 0.0008 0.4886; 0.4950 0.3052 0.4397; 0.4950 0.6964 0.4396; 0.9950 0.0008 0.3956; 0.9951 0.5003 0.3646; 0.4950 0.8159 0.3149; 0.4950 0.1847 0.3148; 0.9949 0.5003 0.2708", "Ge": "0.4947 0.0005 0.6882; 0.9949 0.5006 0.6743; 0.9950 0.0009 0.5639; 0.4949 0.5010 0.5563; 0.4949 0.0009 0.4437; 0.9950 0.5008 0.4361; 0.9951 0.0003 0.3257; 0.4948 0.5003 0.3118"}}, "run_times": ["a crystal's r²SCAN+rVV10 relaxation in VASP, with steps from PET-MAD, 2 runs (6 atoms): 347 to 449 s each on 16 vCPUs (AMD EPYC).", "a search of the faces with the learned potential PET-MAD, 2 runs (24 atoms): 96 to 109 s each on 16 vCPUs (AMD EPYC).", "a film's r²SCAN+rVV10 relaxation in VASP, with steps from PET-MAD (24 atoms): 555 s on 16 vCPUs (AMD EPYC).", "a film's single points in VASP, in r²SCAN+rVV10, r²SCAN, PBEsol and the LDA, with Bader's charges by critic2 (24 atoms): 644 s on 16 vCPUs (AMD EPYC).", "a film's one-shot HSE06 single point in VASP, after one in r²SCAN+rVV10 (24 atoms): 667 s on 16 vCPUs (AMD EPYC).", "a crystal's single points in VASP, in r²SCAN+rVV10, r²SCAN, PBEsol and the LDA, with Bader's charges by critic2, 2 runs (6 atoms): 170 to 208 s each on 8 vCPUs (AMD EPYC, Intel Xeon).", "a crystal's one-shot HSE06 single point in VASP, after one in r²SCAN+rVV10, 3 runs (6 atoms): 287 to 464 s each on 16 vCPUs (AMD EPYC, Intel Xeon).", "a crystal's single points in VASP, in r²SCAN+rVV10, r²SCAN, PBEsol and the LDA, with Bader's charges by critic2 (6 atoms): 267 s on 16 vCPUs (AMD EPYC)."]}